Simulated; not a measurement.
{"series": "Molecular crystals with Si bonded to C, N, and no metal", "what_changes": "the molecule", "about": "These values are gathered from the members' own records, and the series may have further members that aren't given here. A pair of members is compared in the methods that have both. The methods disagree on it if two put it in opposite orders, each by more than any stated margin, and it's otherwise too close to tell if one is within that margin. Signs are counted likewise. A percentage is null where the mean size is within the margin. Agreement between methods doesn't show that they're right.", "quantities": [{"quantity": "the static energy of sublimation, in kJ/mol", "methods_and_checks": ["Plane-wave PAW DFT in VASP 6.6.1, at 520 eV, without spin–orbit coupling. rev-vdW-DF2 relaxed the crystal, with its cell and in its starting symmetry unless a mode at Γ proved clearly unstable, and the free molecule. r²SCAN-D4, r²SCAN+rVV10 and, in all but the dearest crystals, PBE0-D4 are single points on those structures. The compound is taken to stay this crystal and to evaporate whole: melting, other crystal forms, the loss of a ligand and decomposition weren't calculated, so a value doesn't show that it can be sublimed. In a check against measurements, rev-vdW-DF2 met our marks for enthalpies and temperatures, but missed our mark for changes between like compounds. They're mostly halides, carbonyls, cyclopentadienyls and β-diketonates, with no amide or alkoxide. Some vibrations, single points and gases' shapes were redone after its first scores. On 69 measured crystals the enthalpy's mean error was 13% in rev-vdW-DF2, 13% in r²SCAN-D4, 19% in r²SCAN+rVV10 and 11% in PBE0-D4, with biases of +8%, +3%, +17% and +3%. Part of that is the measurements', as two of one compound differ by 13% on average, in the 39 that have several. In rev-vdW-DF2 the change between 92 like pairs was off by 14 kJ/mol (81% of its mean size), with the right sign in 40 of the 53 changes of 10 kJ/mol or more. On 29, the kelvins at which a measured pressure is reached were off by 8%, 12%, 8% and 12%, in that order of methods, and the pressures by a mean 1.0, 1.6, 1.0 and 1.7 powers of ten. For the 16 metal-organics, hypothetical packings included, log10 of the calculated pressure over the measured one averaged +1.2, +1.9, +0.1 and +2.4, and 9 M(acac)3's entropies of sublimation were 12 to 20% too high, which r²SCAN+rVV10's high enthalpies offset. Hypothetical packings were off by 24% in 25 enthalpies and 15% in 6 temperatures, in rev-vdW-DF2. The worst temperature, ZrBr4's, was off by -44%."], "members": [{"member": "C6H20N4Si (CN(C)N[Si](C)(C)NN(C)C) in P-1, COD 7001651", "note": "Free C6H20N4Si has 1 mode under 15 cm⁻¹ in size. Unless it's only a group's turning, such a mode swings too far in the harmonic model, and each may overstate the pressure two to four times.", "rev-vdW-DF2": 93.7, "r²SCAN-D4": 86.8, "r²SCAN+rVV10": 96.9, "PBE0-D4": 81.9}, {"member": "C16H41N3Si3 (CC(C)N=C(N(C(C)C)[Si](C)(C)C)N([Si](C)(C)C)[Si](C)(C)C) in P-1, COD 7221829", "rev-vdW-DF2": 116.2, "r²SCAN-D4": 99.0, "r²SCAN+rVV10": 114.6, "PBE0-D4": 96.0}, {"member": "C22H49N3Si3 (C[Si](C)(C)N(C(=NC1CCCCC1)N([Si](C)(C)C)[Si](C)(C)C)C1CCCCC1) in P-1, COD 7221828", "rev-vdW-DF2": 142.7, "r²SCAN-D4": 120.2, "r²SCAN+rVV10": 140.8, "PBE0-D4": 116.8}], "agreement": {"margin": 2.0, "all methods": {"on_each_member's_sign": {"agree": 3, "disagree": 0}, "on_each_pair's_order": {"agree": 3, "disagree": 0}}, "r²SCAN-D4 against rev-vdW-DF2": {"on_each_member's_sign": {"agree": 3, "disagree": 0}, "on_each_pair's_order": {"agree": 3, "disagree": 0}, "mean_difference": -15.5, "mean_absolute_difference_as_percent_of_the_mean_size": 13.2, "mean_absolute_difference_in_changes_between_members_as_percent_of_their_mean_size": 31.8}, "r²SCAN+rVV10 against rev-vdW-DF2": {"on_each_member's_sign": {"agree": 3, "disagree": 0}, "on_each_pair's_order": {"agree": 3, "disagree": 0}, "mean_difference": -0.1, "mean_absolute_difference_as_percent_of_the_mean_size": 1.9, "mean_absolute_difference_in_changes_between_members_as_percent_of_their_mean_size": 10.4}, "PBE0-D4 against rev-vdW-DF2": {"on_each_member's_sign": {"agree": 3, "disagree": 0}, "on_each_pair's_order": {"agree": 3, "disagree": 0}, "mean_difference": -19.3, "mean_absolute_difference_as_percent_of_the_mean_size": 16.4, "mean_absolute_difference_in_changes_between_members_as_percent_of_their_mean_size": 28.8}}}, {"quantity": "the temperature at which the crystal's vapour pressure is 133 Pa, in K", "methods_and_checks": ["Plane-wave PAW DFT in VASP 6.6.1, at 520 eV, without spin–orbit coupling. rev-vdW-DF2 relaxed the crystal, with its cell and in its starting symmetry unless a mode at Γ proved clearly unstable, and the free molecule. r²SCAN-D4, r²SCAN+rVV10 and, in all but the dearest crystals, PBE0-D4 are single points on those structures. The compound is taken to stay this crystal and to evaporate whole: melting, other crystal forms, the loss of a ligand and decomposition weren't calculated, so a value doesn't show that it can be sublimed. Every method shares rev-vdW-DF2's harmonic vibrations. The crystal has no thermal expansion or disorder, which overstates the entropy of sublimation and the pressure. The gas is ideal, with one conformer and any mirror image. Above its melting point the real pressure is the liquid's, which is lower. In a check against measurements, rev-vdW-DF2 met our marks for enthalpies and temperatures, but missed our mark for changes between like compounds. They're mostly halides, carbonyls, cyclopentadienyls and β-diketonates, with no amide or alkoxide. Some vibrations, single points and gases' shapes were redone after its first scores. On 69 measured crystals the enthalpy's mean error was 13% in rev-vdW-DF2, 13% in r²SCAN-D4, 19% in r²SCAN+rVV10 and 11% in PBE0-D4, with biases of +8%, +3%, +17% and +3%. Part of that is the measurements', as two of one compound differ by 13% on average, in the 39 that have several. In rev-vdW-DF2 the change between 92 like pairs was off by 14 kJ/mol (81% of its mean size), with the right sign in 40 of the 53 changes of 10 kJ/mol or more. On 29, the kelvins at which a measured pressure is reached were off by 8%, 12%, 8% and 12%, in that order of methods, and the pressures by a mean 1.0, 1.6, 1.0 and 1.7 powers of ten. For the 16 metal-organics, hypothetical packings included, log10 of the calculated pressure over the measured one averaged +1.2, +1.9, +0.1 and +2.4, and 9 M(acac)3's entropies of sublimation were 12 to 20% too high, which r²SCAN+rVV10's high enthalpies offset. Hypothetical packings were off by 24% in 25 enthalpies and 15% in 6 temperatures, in rev-vdW-DF2. The worst temperature, ZrBr4's, was off by -44%."], "members": [{"member": "C6H20N4Si (CN(C)N[Si](C)(C)NN(C)C) in P-1, COD 7001651", "note": "Free C6H20N4Si has 1 mode under 15 cm⁻¹ in size. Unless it's only a group's turning, such a mode swings too far in the harmonic model, and each may overstate the pressure two to four times.", "rev-vdW-DF2": 293.0, "r²SCAN-D4": 270.0, "r²SCAN+rVV10": 304.0, "PBE0-D4": 254.0}, {"member": "C16H41N3Si3 (CC(C)N=C(N(C(C)C)[Si](C)(C)C)N([Si](C)(C)C)[Si](C)(C)C) in P-1, COD 7221829", "rev-vdW-DF2": 414.0, "r²SCAN-D4": 351.0, "r²SCAN+rVV10": 408.0, "PBE0-D4": 340.0}, {"member": "C22H49N3Si3 (C[Si](C)(C)N(C(=NC1CCCCC1)N([Si](C)(C)C)[Si](C)(C)C)C1CCCCC1) in P-1, COD 7221828", "rev-vdW-DF2": 475.0, "r²SCAN-D4": 398.0, "r²SCAN+rVV10": 469.0, "PBE0-D4": 386.0}], "agreement": {"margin": 5.0, "all methods": {"on_each_member's_sign": {"agree": 3, "disagree": 0}, "on_each_pair's_order": {"agree": 3, "disagree": 0}}, "r²SCAN-D4 against rev-vdW-DF2": {"on_each_member's_sign": {"agree": 3, "disagree": 0}, "on_each_pair's_order": {"agree": 3, "disagree": 0}, "mean_difference": -54.3, "mean_absolute_difference_as_percent_of_the_mean_size": 13.8, "mean_absolute_difference_in_changes_between_members_as_percent_of_their_mean_size": 29.7}, "r²SCAN+rVV10 against rev-vdW-DF2": {"on_each_member's_sign": {"agree": 3, "disagree": 0}, "on_each_pair's_order": {"agree": 3, "disagree": 0}, "mean_difference": -0.333, "mean_absolute_difference_as_percent_of_the_mean_size": 1.9, "mean_absolute_difference_in_changes_between_members_as_percent_of_their_mean_size": 9.3}, "PBE0-D4 against rev-vdW-DF2": {"on_each_member's_sign": {"agree": 3, "disagree": 0}, "on_each_pair's_order": {"agree": 3, "disagree": 0}, "mean_difference": -67.3, "mean_absolute_difference_as_percent_of_the_mean_size": 17.1, "mean_absolute_difference_in_changes_between_members_as_percent_of_their_mean_size": 27.5}}}]}